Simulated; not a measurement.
{"formula": "SiO2", "space_group": "I-42d", "property": "Raman spectrum", "method": {"name": "harmonic modes at Γ, from force constants, Born charges and Raman tensors by perturbation theory in r²SCAN, with Placzek's formula for a powder's areas at 532 nm and 300 K, off resonance", "program": "The DFT code, with our own scripts for the modes, their symmetries and their areas", "known_error": "In our tests on 40 insulators, half of 110 measured Raman lines were met within 1.4%, and nine in ten within 7%; the line of largest area was the one that is measured strongest in 8 of 10 crystals (whose spectra we took from memory), and no efficiency was set against a measured one."}, "notes": ["Strongest means of largest area. Widths aren't calculated, and a narrow line may stand taller.", "Only a few kinds of bond are examined in naming a mode's motion, so it may also stretch others.", "The remaining notes are on the crystal's structure and ground state.", "A real form can lie above another if it is made at high pressure or temperature. DFT can also misrank two forms, as r²SCAN puts rutile above anatase, and hcp Co above bcc.", "The gap in r²SCAN is typically 20 to 30% too narrow, by our tests."], "caution": "The crystal's structure or ground state is in some doubt; see the notes after the results.", "structure": {"cell": {"a": 4.951, "c": 7.315}, "sites": [["Si", "4a", 0, 0, 0], ["O", "8d", 0.0972, 0.25, 0.125]], "relaxed_in": "r²SCAN", "starting_structure": "a calculated one from the Materials Project"}, "values": {"lines_allowed_by_symmetry": 9, "strongest_line_cm-1": 333, "strongest_line_percent_of_area": 82, "strongest_line_efficiency_1e-9_per_cm_per_sr": 49, "total_efficiency_1e-9_per_cm_per_sr": 60, "lines": [{"frequency_cm-1": 141, "symmetry": "E", "area_percent_of_strongest": 18, "kinetic_energy_and_motion": "O 98%"}, {"frequency_cm-1": 333, "symmetry": "A1", "area_percent_of_strongest": 100, "kinetic_energy_and_motion": "O 100%"}, {"frequency_cm-1": 432, "symmetry": "B1", "area_percent_of_strongest": "<1", "kinetic_energy_and_motion": "O 90%"}, {"frequency_cm-1": 445, "symmetry": "B2", "area_percent_of_strongest": "<1", "kinetic_energy_and_motion": "O 70%, Si 30%"}, {"frequency_cm-1": 466, "symmetry": "E", "area_percent_of_strongest": "<1", "kinetic_energy_and_motion": "O 58%, Si 42%"}, {"frequency_cm-1": 769, "symmetry": "B1", "area_percent_of_strongest": "<1", "kinetic_energy_and_motion": "Si 90%"}, {"frequency_cm-1": 784, "symmetry": "E", "area_percent_of_strongest": 2, "kinetic_energy_and_motion": "Si 86%"}, {"frequency_cm-1": 1080, "symmetry": "B2", "area_percent_of_strongest": "<1", "kinetic_energy_and_motion": "O 77%, Si 23%; stretches Si–O"}, {"frequency_cm-1": 1090, "symmetry": "E", "area_percent_of_strongest": "<1", "kinetic_energy_and_motion": "O 76%, Si 24%; stretches Si–O"}], "optical_modes_by_where_symmetry_allows_them": {"Raman": "A1 + 2B1", "Raman and infrared": "2B2 + 4E", "neither Raman nor infrared": "2A2"}, "mean_electronic_permittivity": 2.15}, "measured": ["Measured on SiO2 (amorphous): electronic permittivity 2.25.", "Measured on SiO2 (amorphous): electronic permittivity 2.13."], "ground_state": {"method": "r²SCAN", "program": "dft", "energy_above_hull_meV_per_atom": 6, "magnetic_order": "none"}, "notes_on_the_results": {"notes": ["In the vibration at 333 cm⁻¹, with the largest move of an atom taken as 0.1 Å, the first-order changes of length include +0.03 Å for Si–O (1.61 Å long).", "Polar modes are given at their transverse frequencies, with only the Raman area that is scattered within about 15 cm⁻¹ of those. Their longitudinal and oblique waves scatter at other frequencies, up to 1236 cm⁻¹, and are left out of the lines, the total and the shares.", "A separate calculation of its harmonic spectrum, by frozen waves, found no imaginary mode at its own wavevectors.", "The remaining notes are on the crystal's structure and ground state.", "The crystal lies 6 meV per atom above another structure of this formula, a measured one (COD 9005017) in space group P3_221."]}, "run_times": {"this_property": ["r²SCAN DFPT Γ-point phonons, permittivity and Born charges with their ground state (6 atoms, 5×5×5 k-mesh, further k-points of its own for the field's response): 15 s on 4 vCPUs (AMD EPYC).", "r²SCAN DFPT Raman tensors and χ⁽²⁾ with their ground state (6 atoms, 4×4×4 k-mesh, further k-points of its own for the field's response): 7 s on 16 vCPUs (AMD EPYC).", "Together these used 2.9 vCPU-minutes."]}}